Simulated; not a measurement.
{"material": "amorphous Sc₀.₉Nd₀.₁O₁.₂₉N₀.₁₄ on GaN", "family": "amorphous insulators on GaN and silicon carbide", "design": {"channel": "GaN", "host": "Sc", "guest": "Nd", "share": 0.1, "nitrogen": 0.1}, "what": "one periodic stack of amorphous Sc₀.₉Nd₀.₁O₁.₂₉N₀.₁₄ and GaN(0001), with two interfaces", "formula": "Ga120Nd5Sc43H18N128O69", "method": "Quenched from the melt with the learned potential PET-MAD, and partly relaxed in r²SCAN (our DFT code) with the channel's inner planes held. The barriers use this stack's line-up, HSE06 edges for the channel, and dielectric-dependent PBE0 edges for the vibrating glass. The channel is two mirrored halves, whose backs are capped with hydrogen and face each other across a gap.", "check_against_measurements": {"summary": "Barriers for holes were compared with 18 photoemission values from three groups, mostly of simple oxides on GaN. A change of insulator within one group's values was 0.63 eV off, against 1.03 eV for predicting no change, but among the metal oxides alone it was hardly better than predicting no change. Barriers for electrons failed the same check (1.6 eV off, no better than no change), and oxynitrides, the interface's own dipole and the other properties are unchecked.", "properties": {"barrier for holes": {"bar": "missed, with an error in a change of 0.63 eV, where 0.5 was allowed and predicting no change gives 1.03", "least_change_taken_as_resolved": "0.65 eV"}}, "failed": {"barrier for electrons": "an error in a change of 1.63 eV, against a bar of 0.50 and 1.60 for predicting no change"}}, "known_limit": "Against 12 measured cases on GaN and SiC, ten of this method's conduction edges were within about 0.8 eV, as often high as low. MgO's was about 3 eV too low, and that of an oxide of Al and Ti 1.5 eV too high. So a change in the barrier for electrons between insulators was no better than predicting none. Where our DFT code holds a lanthanide's 4f shell in the core, it uses pslibrary's PAW files with an added f projector. That projector was set by agreement with VASP, so a repeat in VASP isn't wholly independent.", "caveats": ["The learned potential treated Nd as La. DFT has Nd with its 4f shell in the core, so the edges leave out any 4f levels.", "By our own rule, a cell is partly crystallised if its cations' strongest Bragg peak is over half a perfect crystal's. Glassy ones have 0.15 to 0.4 of it, and some lie between.", "The hybrid's gaps of these glasses can miss those of real films by about 2 eV either way. Silica's is 9.9 eV against a measured 8.9 (Afanas'ev and Stesmans, 2000), and MgO's barriers on GaN are 2.3 eV for holes and 0.1 for electrons, against a measured 1.2 and 2.8 (Supardan and colleagues, 2019)."], "quench_ps": 13.8, "partly_crystallised": false, "strongest_bragg_peak_of_the_cations": 0.397, "barriers_ev": {"electrons": 1.847, "holes": -0.25}, "r2scan_gap_at_one_k_point_ev": 0.209, "largest_force_left_ev_angstrom": 0.41, "structure_from_learned_potential": {"lattice_angstrom": [[9.567, 5.524, 0.0], [-9.567, 5.524, 0.0], [0.0, 0.0, 47.17]], "sites_fractional": [["Ga", 0.9984, 0.4974, 0.5933], ["Ga", 0.164, 0.8311, 0.5953], ["Ga", 0.9985, 0.9967, 0.5952], ["Ga", 0.1648, 0.3302, 0.593], ["Ga", 0.3326, 0.6652, 0.5935], ["Ga", 0.3325, 0.1648, 0.5932], ["Ga", 0.5003, 0.499, 0.5936], ["Ga", 0.6661, 0.8325, 0.594], ["Ga", 0.498, 0.9972, 0.5932], ["Ga", 0.6656, 0.3329, 0.5932], ["Ga", 0.8337, 0.6667, 0.5954], ["Ga", 0.8328, 0.1646, 0.5935], ["N", 0.1654, 0.6656, 0.5812], ["N", 0.3309, 0.9967, 0.5811], ["N", 0.1643, 0.1629, 0.581], ["N", 0.3327, 0.498, 0.5809], ["N", 0.4998, 0.8317, 0.5808], ["N", 0.4989, 0.3321, 0.5807], ["N", 0.6672, 0.6662, 0.5814], ["N", 0.8333, 0.9979, 0.5812], ["N", 0.6654, 0.1652, 0.581], ["N", 0.8326, 0.5001, 0.5811], ["N", 0.9991, 0.8318, 0.5817], ["N", 0.9986, 0.3313, 0.5806], ["Ga", 0.1666, 0.667, 0.5395], ["Ga", 0.3326, 0.9992, 0.5394], ["Ga", 0.166, 0.1657, 0.5394], ["Ga", 0.3335, 0.4998, 0.5393], ["Ga", 0.5002, 0.8331, 0.5392], ["Ga", 0.4998, 0.3332, 0.5391], ["Ga", 0.6672, 0.6667, 0.5396], ["Ga", 0.8337, 0.9997, 0.5395], ["Ga", 0.6667, 0.1665, 0.5393], ["Ga", 0.8333, 0.5005, 0.5395], ["Ga", 1.0, 0.8332, 0.5399], ["Ga", 0.9998, 0.3332, 0.5391], ["N", 0.0, 0.5, 0.5262], ["N", 0.1667, 0.8333, 0.5262], ["N", 0.0, 0.0, 0.5262], ["N", 0.1667, 0.3333, 0.5262], ["N", 0.3333, 0.6667, 0.5262], ["N", 0.3333, 0.1667, 0.5262], ["N", 0.5, 0.5, 0.5262], ["N", 0.6667, 0.8333, 0.5262], ["N", 0.5, 0.0, 0.5262], ["N", 0.6667, 0.3333, 0.5262], ["N", 0.8333, 0.6667, 0.5262], ["N", 0.8333, 0.1667, 0.5262], ["Ga", 0.0, 0.5, 0.4847], ["Ga", 0.1667, 0.8333, 0.4847], ["Ga", 0.0, 0.0, 0.4847], ["Ga", 0.1667, 0.3333, 0.4847], ["Ga", 0.3333, 0.6667, 0.4847], ["Ga", 0.3333, 0.1667, 0.4847], ["Ga", 0.5, 0.5, 0.4847], ["Ga", 0.6667, 0.8333, 0.4847], ["Ga", 0.5, 0.0, 0.4847], ["Ga", 0.6667, 0.3333, 0.4847], ["Ga", 0.8333, 0.6667, 0.4847], ["Ga", 0.8333, 0.1667, 0.4847], ["N", 0.1667, 0.6667, 0.4711], ["N", 0.3333, 1.0, 0.4711], ["N", 0.1667, 0.1667, 0.4711], ["N", 0.3333, 0.5, 0.4711], ["N", 0.5, 0.8333, 0.4711], ["N", 0.5, 0.3333, 0.4711], ["N", 0.6667, 0.6667, 0.4711], ["N", 0.8333, 1.0, 0.4711], ["N", 0.6667, 0.1667, 0.4711], ["N", 0.8333, 0.5, 0.4711], ["N", 0.0, 0.8333, 0.4711], ["N", 1.0, 0.3333, 0.4711], ["Ga", 0.1667, 0.6667, 0.4296], ["Ga", 0.3333, 1.0, 0.4296], ["Ga", 0.1667, 0.1667, 0.4296], ["Ga", 0.3333, 0.5, 0.4296], ["Ga", 0.5, 0.8333, 0.4296], ["Ga", 0.5, 0.3333, 0.4296], ["Ga", 0.6667, 0.6667, 0.4296], ["Ga", 0.8333, 1.0, 0.4296], ["Ga", 0.6667, 0.1667, 0.4296], ["Ga", 0.8333, 0.5, 0.4296], ["Ga", 0.0, 0.8333, 0.4296], ["Ga", 1.0, 0.3333, 0.4296], ["N", 0.0, 0.5, 0.4161], ["N", 0.1667, 0.8333, 0.4161], ["N", 0.0, 0.0, 0.4161], ["N", 0.1667, 0.3333, 0.4161], ["N", 0.3333, 0.6667, 0.4161], ["N", 0.3333, 0.1667, 0.4161], ["N", 0.5, 0.5, 0.4161], ["N", 0.6667, 0.8333, 0.4161], ["N", 0.5, 0.0, 0.4161], ["N", 0.6667, 0.3333, 0.4161], ["N", 0.8333, 0.6667, 0.4161], ["N", 0.8333, 0.1667, 0.4161], ["Ga", 0.0, 0.5, 0.3746], ["Ga", 0.1667, 0.8333, 0.3746], ["Ga", 0.0, 0.0, 0.3746], ["Ga", 0.1667, 0.3333, 0.3746], ["Ga", 0.3333, 0.6667, 0.3746], ["Ga", 0.3333, 0.1667, 0.3746], ["Ga", 0.5, 0.5, 0.3746], ["Ga", 0.6667, 0.8333, 0.3746], ["Ga", 0.5, 0.0, 0.3746], ["Ga", 0.6667, 0.3333, 0.3746], ["Ga", 0.8333, 0.6667, 0.3746], ["Ga", 0.8333, 0.1667, 0.3746], ["N", 0.1667, 0.6667, 0.361], ["N", 0.3333, 1.0, 0.361], ["N", 0.1667, 0.1667, 0.361], ["N", 0.3333, 0.5, 0.361], ["N", 0.5, 0.8333, 0.361], ["N", 0.5, 0.3333, 0.361], ["N", 0.6667, 0.6667, 0.361], ["N", 0.8333, 1.0, 0.361], ["N", 0.6667, 0.1667, 0.361], ["N", 0.8333, 0.5, 0.361], ["N", 0.0, 0.8333, 0.361], ["N", 1.0, 0.3333, 0.361], ["H", 0.3333, 1.0, 0.3394], ["H", 0.1667, 0.1667, 0.3394], ["H", 0.3333, 0.5, 0.3394], ["H", 0.5, 0.8333, 0.3394], ["H", 0.6667, 0.6667, 0.3394], ["H", 0.6667, 0.1667, 0.3394], ["H", 0.8333, 0.5, 0.3394], ["H", 0.0, 0.8333, 0.3394], ["H", 1.0, 0.3333, 0.3394], ["Ga", 0.0024, 0.5009, 0.0071], ["Ga", 0.174, 0.8421, 0.9956], ["Ga", 0.0011, 0.0053, 0.9983], ["Ga", 0.1638, 0.3312, 0.998], ["Ga", 0.3336, 0.6685, 0.9982], ["Ga", 0.3348, 0.1693, 0.0014], ["Ga", 0.4956, 0.4974, 0.9989], ["Ga", 0.6655, 0.836, 0.0074], ["Ga", 0.5012, 0.0023, 0.9999], ["Ga", 0.6613, 0.326, 0.0016], ["Ga", 0.8357, 0.6693, 0.0071], ["Ga", 0.8271, 0.1677, 0.0006], ["N", 0.1679, 0.6722, 0.0118], ["N", 0.3336, 0.0007, 0.0134], ["N", 0.165, 0.1684, 0.0134], ["N", 0.3304, 0.5003, 0.012], ["N", 0.4966, 0.8311, 0.014], ["N", 0.5014, 0.3384, 0.0145], ["N", 0.6653, 0.666, 0.0123], ["N", 0.8341, 0.0019, 0.0135], ["N", 0.6645, 0.1644, 0.0156], ["N", 0.8324, 0.4993, 0.0129], ["N", 0.0039, 0.8375, 0.0112], ["N", 0.999, 0.3323, 0.0136], ["Ga", 0.1692, 0.67, 0.0553], ["Ga", 0.3337, 0.0004, 0.0549], ["Ga", 0.1672, 0.1677, 0.055], ["Ga", 0.3323, 0.4996, 0.0544], ["Ga", 0.4977, 0.8334, 0.056], ["Ga", 0.4994, 0.3335, 0.0556], ["Ga", 0.6643, 0.6648, 0.0567], ["Ga", 0.8356, 0.0021, 0.0559], ["Ga", 0.666, 0.1656, 0.0561], ["Ga", 0.8317, 0.4978, 0.0568], ["Ga", 0.004, 0.837, 0.0551], ["Ga", 0.0006, 0.3313, 0.0559], ["N", 0.0, 0.5, 0.0686], ["N", 0.1667, 0.8333, 0.0686], ["N", 0.0, 0.0, 0.0686], ["N", 0.1667, 0.3333, 0.0686], ["N", 0.3333, 0.6667, 0.0686], ["N", 0.3333, 0.1667, 0.0686], ["N", 0.5, 0.5, 0.0686], ["N", 0.6667, 0.8333, 0.0686], ["N", 0.5, 0.0, 0.0686], ["N", 0.6667, 0.3333, 0.0686], ["N", 0.8333, 0.6667, 0.0686], ["N", 0.8333, 0.1667, 0.0686], ["Ga", 0.0, 0.5, 0.1101], ["Ga", 0.1667, 0.8333, 0.1101], ["Ga", 0.0, 0.0, 0.1101], ["Ga", 0.1667, 0.3333, 0.1101], ["Ga", 0.3333, 0.6667, 0.1101], ["Ga", 0.3333, 0.1667, 0.1101], ["Ga", 0.5, 0.5, 0.1101], ["Ga", 0.6667, 0.8333, 0.1101], ["Ga", 0.5, 0.0, 0.1101], ["Ga", 0.6667, 0.3333, 0.1101], ["Ga", 0.8333, 0.6667, 0.1101], ["Ga", 0.8333, 0.1667, 0.1101], ["N", 0.1667, 0.6667, 0.1237], ["N", 0.3333, 1.0, 0.1237], ["N", 0.1667, 0.1667, 0.1237], ["N", 0.3333, 0.5, 0.1237], ["N", 0.5, 0.8333, 0.1237], ["N", 0.5, 0.3333, 0.1237], ["N", 0.6667, 0.6667, 0.1237], ["N", 0.8333, 1.0, 0.1237], ["N", 0.6667, 0.1667, 0.1237], ["N", 0.8333, 0.5, 0.1237], ["N", 0.0, 0.8333, 0.1237], ["N", 1.0, 0.3333, 0.1237], ["Ga", 0.1667, 0.6667, 0.1652], ["Ga", 0.3333, 1.0, 0.1652], ["Ga", 0.1667, 0.1667, 0.1652], ["Ga", 0.3333, 0.5, 0.1652], ["Ga", 0.5, 0.8333, 0.1652], ["Ga", 0.5, 0.3333, 0.1652], ["Ga", 0.6667, 0.6667, 0.1652], ["Ga", 0.8333, 1.0, 0.1652], ["Ga", 0.6667, 0.1667, 0.1652], ["Ga", 0.8333, 0.5, 0.1652], ["Ga", 0.0, 0.8333, 0.1652], ["Ga", 1.0, 0.3333, 0.1652], ["N", 0.0, 0.5, 0.1787], ["N", 0.1667, 0.8333, 0.1787], ["N", 0.0, 0.0, 0.1787], ["N", 0.1667, 0.3333, 0.1787], ["N", 0.3333, 0.6667, 0.1787], ["N", 0.3333, 0.1667, 0.1787], ["N", 0.5, 0.5, 0.1787], ["N", 0.6667, 0.8333, 0.1787], ["N", 0.5, 0.0, 0.1787], ["N", 0.6667, 0.3333, 0.1787], ["N", 0.8333, 0.6667, 0.1787], ["N", 0.8333, 0.1667, 0.1787], ["Ga", 0.0, 0.5, 0.2202], ["Ga", 0.1667, 0.8333, 0.2202], ["Ga", 0.0, 0.0, 0.2202], ["Ga", 0.1667, 0.3333, 0.2202], ["Ga", 0.3333, 0.6667, 0.2202], ["Ga", 0.3333, 0.1667, 0.2202], ["Ga", 0.5, 0.5, 0.2202], ["Ga", 0.6667, 0.8333, 0.2202], ["Ga", 0.5, 0.0, 0.2202], ["Ga", 0.6667, 0.3333, 0.2202], ["Ga", 0.8333, 0.6667, 0.2202], ["Ga", 0.8333, 0.1667, 0.2202], ["N", 0.1667, 0.6667, 0.2338], ["N", 0.3333, 1.0, 0.2338], ["N", 0.1667, 0.1667, 0.2338], ["N", 0.3333, 0.5, 0.2338], ["N", 0.5, 0.8333, 0.2338], ["N", 0.5, 0.3333, 0.2338], ["N", 0.6667, 0.6667, 0.2338], ["N", 0.8333, 1.0, 0.2338], ["N", 0.6667, 0.1667, 0.2338], ["N", 0.8333, 0.5, 0.2338], ["N", 0.0, 0.8333, 0.2338], ["N", 1.0, 0.3333, 0.2338], ["H", 0.3333, 1.0, 0.2554], ["H", 0.1667, 0.1667, 0.2554], ["H", 0.3333, 0.5, 0.2554], ["H", 0.5, 0.8333, 0.2554], ["H", 0.6667, 0.6667, 0.2554], ["H", 0.6667, 0.1667, 0.2554], ["H", 0.8333, 0.5, 0.2554], ["H", 0.0, 0.8333, 0.2554], ["H", 1.0, 0.3333, 0.2554], ["N", 0.4862, 0.0024, 0.9065], ["Sc", 0.6524, 0.15, 0.9357], ["Sc", 0.8337, 0.9992, 0.6587], ["O", 0.9543, 0.2893, 0.7367], ["Nd", 0.8492, 0.8192, 0.8602], ["O", 0.1993, 0.8663, 0.9567], ["O", 0.426, 0.2389, 0.7694], ["Sc", 0.7092, 0.5422, 0.7217], ["O", 0.0136, 0.8306, 0.7166], ["O", 0.8296, 0.6633, 0.6352], ["O", 0.3073, 0.3351, 0.8043], ["O", 0.3437, 0.5907, 0.844], ["O", 0.2981, 0.9631, 0.7517], ["Sc", 0.474, 0.9674, 0.767], ["Sc", 0.9761, 0.4627, 0.7578], ["Sc", 0.468, 0.445, 0.7733], ["Sc", 0.497, 0.3306, 0.6577], ["O", 0.6694, 0.0119, 0.6793], ["Sc", 0.6902, 0.5196, 0.8337], ["Sc", 0.0016, 0.8284, 0.6704], ["N", 0.7274, 0.355, 0.85], ["Sc", 0.9563, 0.2202, 0.8778], ["O", 0.4424, 0.1287, 0.8506], ["O", 0.148, 0.3358, 0.9581], ["O", 0.3266, 0.3213, 0.6786], ["O", 0.2987, 0.4834, 0.7354], ["O", 0.6505, 0.7819, 0.8897], ["Sc", 0.3505, 0.8465, 0.9349], ["O", 0.6619, 0.3328, 0.9112], ["O", 0.334, 0.6637, 0.633], ["Nd", 0.8796, 0.1189, 0.7846], ["Nd", 0.3172, 0.1252, 0.8092], ["Sc", 0.3279, 0.4904, 0.6557], ["O", 0.8109, 0.6233, 0.8765], ["O", 0.165, 0.8283, 0.6351], ["O", 0.7921, 0.1179, 0.9076], ["O", 0.4957, 0.9923, 0.6333], ["N", 0.0021, 0.2472, 0.8313], ["O", 0.996, 0.9968, 0.6352], ["Sc", 0.1904, 0.5807, 0.8763], ["Sc", 0.3247, 0.6423, 0.7089], ["Sc", 0.6613, 0.1648, 0.6552], ["N", 0.851, 0.1585, 0.8369], ["O", 0.6407, 0.7035, 0.8361], ["O", 0.383, 0.2517, 0.9091], ["Sc", 0.1325, 0.3188, 0.7168], ["Sc", 0.6264, 0.948, 0.8885], ["Nd", 0.3532, 0.1712, 0.7234], ["O", 0.925, 0.925, 0.7765], ["N", 0.9942, 0.415, 0.8843], ["O", 0.3285, 0.8135, 0.6799], ["O", 0.4524, 0.7946, 0.7395], ["Sc", 0.7631, 0.1527, 0.7165], ["N", 0.531, 0.9262, 0.8495], ["O", 0.4881, 0.4942, 0.959], ["O", 0.1853, 0.0123, 0.6786], ["Sc", 0.966, 0.1636, 0.9391], ["Sc", 0.8403, 0.6973, 0.782], ["O", 0.3437, 0.1865, 0.9629], ["O", 0.0901, 0.5779, 0.8374], ["Sc", 0.6675, 0.6694, 0.6579], ["O", 0.5121, 0.9882, 0.9618], ["O", 0.1608, 0.6235, 0.736], ["O", 0.3328, 0.543, 0.9006], ["O", 0.6445, 0.2984, 0.9638], ["Sc", 0.1171, 0.7348, 0.8142], ["O", 0.2013, 0.9045, 0.8367], ["Sc", 0.8318, 0.4579, 0.8873], ["Sc", 0.5219, 0.2816, 0.8782], ["Sc", 0.1339, 0.7875, 0.7396], ["Sc", 0.9985, 0.3313, 0.658], ["O", 0.7842, 0.9981, 0.7358], ["O", 0.2386, 0.7609, 0.8951], ["O", 0.8231, 0.8335, 0.68], ["O", 0.0036, 0.0264, 0.9595], ["O", 0.1295, 0.4689, 0.7865], ["O", 0.1623, 0.3261, 0.6327], ["Sc", 0.1605, 0.6554, 0.6573], ["Sc", 0.4957, 0.6002, 0.8709], ["O", 0.5354, 0.1212, 0.7976], ["Sc", 0.5131, 0.3373, 0.9419], ["O", 0.6631, 0.3324, 0.6332], ["O", 0.8304, 0.1614, 0.6331], ["O", 0.6644, 0.8331, 0.6342], ["O", 0.6355, 0.9286, 0.7875], ["Sc", 0.3002, 0.6247, 0.7681], ["O", 0.8193, 0.1725, 0.9622], ["O", 0.9945, 0.4903, 0.6331], ["O", 0.8204, 0.3121, 0.6791], ["O", 0.4863, 0.6627, 0.6793], ["O", 0.5031, 0.4988, 0.6337], ["O", 0.8033, 0.453, 0.7412], ["O", 0.895, 0.7027, 0.8225], ["O", 0.7418, 0.7145, 0.7434], ["Sc", 0.5076, 0.7763, 0.8186], ["O", 0.3309, 0.7851, 0.7949], ["O", 0.5134, 0.4362, 0.8593], ["O", 0.3341, 0.1642, 0.6329], ["O", 0.5228, 0.4155, 0.7318], ["O", 0.6707, 0.5034, 0.6787], ["O", 0.0184, 0.6861, 0.7742], ["Sc", 0.1643, 0.1594, 0.6566], ["O", 0.8369, 0.3279, 0.7896], ["Sc", 0.6277, 0.8061, 0.7543], ["Sc", 0.322, 0.5026, 0.9407], ["Sc", 0.8333, 0.496, 0.6577], ["Sc", 0.5001, 0.8332, 0.6583], ["O", 0.493, 0.1642, 0.6779], ["Sc", 0.9418, 0.9472, 0.7336], ["Sc", 0.3608, 0.9286, 0.8675], ["O", 0.9956, 0.6468, 0.6779], ["O", 0.6142, 0.1393, 0.7415], ["Sc", 0.915, 0.3876, 0.8307], ["O", 0.4823, 0.6408, 0.7821], ["O", 0.0479, 0.1336, 0.9028], ["O", 0.336, 0.6728, 0.9587], ["Nd", 0.1946, 0.0577, 0.9285], ["Sc", 0.6512, 0.3114, 0.7712], ["N", 0.1724, 0.4885, 0.6808], ["Sc", 0.1998, 0.4131, 0.8203], ["Sc", 0.3304, 0.9923, 0.6572], ["O", 0.1235, 0.1441, 0.7323], ["N", 0.6591, 0.4916, 0.7907], ["Sc", 0.6283, 0.1335, 0.834], ["O", 0.0005, 0.1701, 0.68]]}, "structure_after_r2scan": {"lattice_angstrom": [[9.567, 5.524, 0.0], [-9.567, 5.524, 0.0], [0.0, 0.0, 47.17]], "sites_fractional": [["Ga", 0.0006, 0.499, 0.5939], ["Ga", 0.1666, 0.8332, 0.5959], ["Ga", 0.0009, 0.999, 0.5958], ["Ga", 0.1674, 0.3322, 0.5939], ["Ga", 0.3349, 0.667, 0.5941], ["Ga", 0.335, 0.1668, 0.5942], ["Ga", 0.5024, 0.5006, 0.5944], ["Ga", 0.6683, 0.8341, 0.5946], ["Ga", 0.5004, 0.9994, 0.594], ["Ga", 0.6676, 0.3343, 0.5942], ["Ga", 0.8351, 0.6675, 0.5959], ["Ga", 0.8349, 0.1662, 0.5943], ["N", 0.1675, 0.6673, 0.5814], ["N", 0.3334, 0.999, 0.5813], ["N", 0.1671, 0.1651, 0.5812], ["N", 0.335, 0.4998, 0.5811], ["N", 0.502, 0.8338, 0.581], ["N", 0.5012, 0.3339, 0.581], ["N", 0.6687, 0.6677, 0.5815], ["N", 0.8352, 0.9997, 0.5813], ["N", 0.6676, 0.167, 0.5812], ["N", 0.8344, 0.501, 0.5813], ["N", 0.0009, 0.8332, 0.5819], ["N", 0.001, 0.3329, 0.5808], ["Ga", 0.1668, 0.6672, 0.5399], ["Ga", 0.333, 0.9996, 0.5399], ["Ga", 0.1664, 0.1661, 0.5399], ["Ga", 0.3337, 0.5, 0.5397], ["Ga", 0.5005, 0.8335, 0.5397], ["Ga", 0.5001, 0.3335, 0.5397], ["Ga", 0.6673, 0.6669, 0.54], ["Ga", 0.8339, 0.9999, 0.5399], ["Ga", 0.6668, 0.1668, 0.5398], ["Ga", 0.8335, 0.5006, 0.5399], ["Ga", 0.0001, 0.8334, 0.5403], ["Ga", 0.0001, 0.3333, 0.5396], ["N", 0.0, 0.5, 0.5262], ["N", 0.1667, 0.8333, 0.5262], ["N", 0.0, 0.0, 0.5262], ["N", 0.1667, 0.3333, 0.5262], ["N", 0.3333, 0.6667, 0.5262], ["N", 0.3333, 0.1667, 0.5262], ["N", 0.5, 0.5, 0.5262], ["N", 0.6667, 0.8333, 0.5262], ["N", 0.5, 0.0, 0.5262], ["N", 0.6667, 0.3333, 0.5262], ["N", 0.8333, 0.6667, 0.5262], ["N", 0.8333, 0.1667, 0.5262], ["Ga", 0.0, 0.5, 0.4847], ["Ga", 0.1667, 0.8333, 0.4847], ["Ga", 0.0, 0.0, 0.4847], ["Ga", 0.1667, 0.3333, 0.4847], ["Ga", 0.3333, 0.6667, 0.4847], ["Ga", 0.3333, 0.1667, 0.4847], ["Ga", 0.5, 0.5, 0.4847], ["Ga", 0.6667, 0.8333, 0.4847], ["Ga", 0.5, 0.0, 0.4847], ["Ga", 0.6667, 0.3333, 0.4847], ["Ga", 0.8333, 0.6667, 0.4847], ["Ga", 0.8333, 0.1667, 0.4847], ["N", 0.1667, 0.6667, 0.4711], ["N", 0.3333, 1.0, 0.4711], ["N", 0.1667, 0.1667, 0.4711], ["N", 0.3333, 0.5, 0.4711], ["N", 0.5, 0.8333, 0.4711], ["N", 0.5, 0.3333, 0.4711], ["N", 0.6667, 0.6667, 0.4711], ["N", 0.8333, 1.0, 0.4711], ["N", 0.6667, 0.1667, 0.4711], ["N", 0.8333, 0.5, 0.4711], ["N", 0.0, 0.8333, 0.4711], ["N", 1.0, 0.3333, 0.4711], ["Ga", 0.1667, 0.6667, 0.4296], ["Ga", 0.3333, 1.0, 0.4296], ["Ga", 0.1667, 0.1667, 0.4296], ["Ga", 0.3333, 0.5, 0.4296], ["Ga", 0.5, 0.8333, 0.4296], ["Ga", 0.5, 0.3333, 0.4296], ["Ga", 0.6667, 0.6667, 0.4296], ["Ga", 0.8333, 1.0, 0.4296], ["Ga", 0.6667, 0.1667, 0.4296], ["Ga", 0.8333, 0.5, 0.4296], ["Ga", 0.0, 0.8333, 0.4296], ["Ga", 1.0, 0.3333, 0.4296], ["N", 0.0, 0.5, 0.4161], ["N", 0.1667, 0.8333, 0.4161], ["N", 0.0, 0.0, 0.4161], ["N", 0.1667, 0.3333, 0.4161], ["N", 0.3333, 0.6667, 0.4161], ["N", 0.3333, 0.1667, 0.4161], ["N", 0.5, 0.5, 0.4161], ["N", 0.6667, 0.8333, 0.4161], ["N", 0.5, 0.0, 0.4161], ["N", 0.6667, 0.3333, 0.4161], ["N", 0.8333, 0.6667, 0.4161], ["N", 0.8333, 0.1667, 0.4161], ["Ga", 0.0, 0.5, 0.3746], ["Ga", 0.1667, 0.8333, 0.3746], ["Ga", 0.0, 0.0, 0.3746], ["Ga", 0.1667, 0.3333, 0.3746], ["Ga", 0.3333, 0.6667, 0.3746], ["Ga", 0.3333, 0.1667, 0.3746], ["Ga", 0.5, 0.5, 0.3746], ["Ga", 0.6667, 0.8333, 0.3746], ["Ga", 0.5, 0.0, 0.3746], ["Ga", 0.6667, 0.3333, 0.3746], ["Ga", 0.8333, 0.6667, 0.3746], ["Ga", 0.8333, 0.1667, 0.3746], ["N", 0.1667, 0.6667, 0.361], ["N", 0.3333, 1.0, 0.361], ["N", 0.1667, 0.1667, 0.361], ["N", 0.3333, 0.5, 0.361], ["N", 0.5, 0.8333, 0.361], ["N", 0.5, 0.3333, 0.361], ["N", 0.6667, 0.6667, 0.361], ["N", 0.8333, 1.0, 0.361], ["N", 0.6667, 0.1667, 0.361], ["N", 0.8333, 0.5, 0.361], ["N", 0.0, 0.8333, 0.361], ["N", 1.0, 0.3333, 0.361], ["H", 0.3333, 1.0, 0.3394], ["H", 0.1667, 0.1667, 0.3394], ["H", 0.3333, 0.5, 0.3394], ["H", 0.5, 0.8333, 0.3394], ["H", 0.6667, 0.6667, 0.3394], ["H", 0.6667, 0.1667, 0.3394], ["H", 0.8333, 0.5, 0.3394], ["H", 0.0, 0.8333, 0.3394], ["H", 1.0, 0.3333, 0.3394], ["Ga", 0.997, 0.5043, 0.0021], ["Ga", 0.1711, 0.8414, 0.9958], ["Ga", 0.0009, 0.0006, 0.9988], ["Ga", 0.1625, 0.3308, 0.9982], ["Ga", 0.3327, 0.6678, 0.9989], ["Ga", 0.3338, 0.1688, 0.0016], ["Ga", 0.4997, 0.5004, 0.9991], ["Ga", 0.667, 0.8323, 0.006], ["Ga", 0.5019, 0.0011, 0.0], ["Ga", 0.6634, 0.3274, 0.0022], ["Ga", 0.8461, 0.6628, 0.9922], ["Ga", 0.8288, 0.168, 0.0008], ["N", 0.1677, 0.672, 0.0119], ["N", 0.3349, 0.0009, 0.0134], ["N", 0.1642, 0.1683, 0.0136], ["N", 0.3305, 0.4993, 0.0121], ["N", 0.4982, 0.8304, 0.0141], ["N", 0.4996, 0.3369, 0.0145], ["N", 0.6689, 0.6653, 0.0119], ["N", 0.8344, 0.0016, 0.0134], ["N", 0.6648, 0.1625, 0.0156], ["N", 0.8288, 0.4964, 0.0143], ["N", 0.0035, 0.8351, 0.0115], ["N", 0.9998, 0.3364, 0.013], ["Ga", 0.1672, 0.6688, 0.0543], ["Ga", 0.3328, 0.9994, 0.0545], ["Ga", 0.1661, 0.1668, 0.0547], ["Ga", 0.3328, 0.4996, 0.0541], ["Ga", 0.4987, 0.8331, 0.0555], ["Ga", 0.4999, 0.334, 0.0553], ["Ga", 0.6681, 0.6643, 0.0542], ["Ga", 0.8351, 0.0013, 0.0554], ["Ga", 0.6662, 0.166, 0.0558], ["Ga", 0.8319, 0.4998, 0.0551], ["Ga", 0.0004, 0.8327, 0.0533], ["Ga", 0.0005, 0.334, 0.0549], ["N", 0.0, 0.5, 0.0686], ["N", 0.1667, 0.8333, 0.0686], ["N", 0.0, 0.0, 0.0686], ["N", 0.1667, 0.3333, 0.0686], ["N", 0.3333, 0.6667, 0.0686], ["N", 0.3333, 0.1667, 0.0686], ["N", 0.5, 0.5, 0.0686], ["N", 0.6667, 0.8333, 0.0686], ["N", 0.5, 0.0, 0.0686], ["N", 0.6667, 0.3333, 0.0686], ["N", 0.8333, 0.6667, 0.0686], ["N", 0.8333, 0.1667, 0.0686], ["Ga", 0.0, 0.5, 0.1101], ["Ga", 0.1667, 0.8333, 0.1101], ["Ga", 0.0, 0.0, 0.1101], ["Ga", 0.1667, 0.3333, 0.1101], ["Ga", 0.3333, 0.6667, 0.1101], ["Ga", 0.3333, 0.1667, 0.1101], ["Ga", 0.5, 0.5, 0.1101], ["Ga", 0.6667, 0.8333, 0.1101], ["Ga", 0.5, 0.0, 0.1101], ["Ga", 0.6667, 0.3333, 0.1101], ["Ga", 0.8333, 0.6667, 0.1101], ["Ga", 0.8333, 0.1667, 0.1101], ["N", 0.1667, 0.6667, 0.1237], ["N", 0.3333, 1.0, 0.1237], ["N", 0.1667, 0.1667, 0.1237], ["N", 0.3333, 0.5, 0.1237], ["N", 0.5, 0.8333, 0.1237], ["N", 0.5, 0.3333, 0.1237], ["N", 0.6667, 0.6667, 0.1237], ["N", 0.8333, 1.0, 0.1237], ["N", 0.6667, 0.1667, 0.1237], ["N", 0.8333, 0.5, 0.1237], ["N", 0.0, 0.8333, 0.1237], ["N", 1.0, 0.3333, 0.1237], ["Ga", 0.1667, 0.6667, 0.1652], ["Ga", 0.3333, 1.0, 0.1652], ["Ga", 0.1667, 0.1667, 0.1652], ["Ga", 0.3333, 0.5, 0.1652], ["Ga", 0.5, 0.8333, 0.1652], ["Ga", 0.5, 0.3333, 0.1652], ["Ga", 0.6667, 0.6667, 0.1652], ["Ga", 0.8333, 1.0, 0.1652], ["Ga", 0.6667, 0.1667, 0.1652], ["Ga", 0.8333, 0.5, 0.1652], ["Ga", 0.0, 0.8333, 0.1652], ["Ga", 1.0, 0.3333, 0.1652], ["N", 0.0, 0.5, 0.1787], ["N", 0.1667, 0.8333, 0.1787], ["N", 0.0, 0.0, 0.1787], ["N", 0.1667, 0.3333, 0.1787], ["N", 0.3333, 0.6667, 0.1787], ["N", 0.3333, 0.1667, 0.1787], ["N", 0.5, 0.5, 0.1787], ["N", 0.6667, 0.8333, 0.1787], ["N", 0.5, 0.0, 0.1787], ["N", 0.6667, 0.3333, 0.1787], ["N", 0.8333, 0.6667, 0.1787], ["N", 0.8333, 0.1667, 0.1787], ["Ga", 0.0, 0.5, 0.2202], ["Ga", 0.1667, 0.8333, 0.2202], ["Ga", 0.0, 0.0, 0.2202], ["Ga", 0.1667, 0.3333, 0.2202], ["Ga", 0.3333, 0.6667, 0.2202], ["Ga", 0.3333, 0.1667, 0.2202], ["Ga", 0.5, 0.5, 0.2202], ["Ga", 0.6667, 0.8333, 0.2202], ["Ga", 0.5, 0.0, 0.2202], ["Ga", 0.6667, 0.3333, 0.2202], ["Ga", 0.8333, 0.6667, 0.2202], ["Ga", 0.8333, 0.1667, 0.2202], ["N", 0.1667, 0.6667, 0.2338], ["N", 0.3333, 1.0, 0.2338], ["N", 0.1667, 0.1667, 0.2338], ["N", 0.3333, 0.5, 0.2338], ["N", 0.5, 0.8333, 0.2338], ["N", 0.5, 0.3333, 0.2338], ["N", 0.6667, 0.6667, 0.2338], ["N", 0.8333, 1.0, 0.2338], ["N", 0.6667, 0.1667, 0.2338], ["N", 0.8333, 0.5, 0.2338], ["N", 0.0, 0.8333, 0.2338], ["N", 1.0, 0.3333, 0.2338], ["H", 0.3333, 1.0, 0.2554], ["H", 0.1667, 0.1667, 0.2554], ["H", 0.3333, 0.5, 0.2554], ["H", 0.5, 0.8333, 0.2554], ["H", 0.6667, 0.6667, 0.2554], ["H", 0.6667, 0.1667, 0.2554], ["H", 0.8333, 0.5, 0.2554], ["H", 0.0, 0.8333, 0.2554], ["H", 1.0, 0.3333, 0.2554], ["N", 0.49, 0.0004, 0.9072], ["Sc", 0.6525, 0.1472, 0.937], ["Sc", 0.8403, 0.0038, 0.6594], ["O", 0.9675, 0.2947, 0.7372], ["Nd", 0.8491, 0.8182, 0.8661], ["O", 0.2045, 0.8715, 0.9567], ["O", 0.4497, 0.2454, 0.7704], ["Sc", 0.7174, 0.545, 0.7236], ["O", 0.0229, 0.8366, 0.7182], ["O", 0.8287, 0.6609, 0.635], ["O", 0.3226, 0.3313, 0.8061], ["O", 0.3488, 0.5866, 0.8436], ["O", 0.3109, 0.9729, 0.7532], ["Sc", 0.4852, 0.9698, 0.7687], ["Sc", 0.9875, 0.4666, 0.7588], ["Sc", 0.4837, 0.4471, 0.776], ["Sc", 0.5019, 0.3351, 0.6593], ["O", 0.6761, 0.0153, 0.6796], ["Sc", 0.7082, 0.5258, 0.8371], ["Sc", 0.0088, 0.8328, 0.6741], ["N", 0.7396, 0.3575, 0.8517], ["Sc", 0.9617, 0.2119, 0.878], ["O", 0.4575, 0.1315, 0.8518], ["O", 0.146, 0.3335, 0.9581], ["O", 0.332, 0.3269, 0.6792], ["O", 0.3041, 0.4929, 0.7347], ["O", 0.6546, 0.7768, 0.8928], ["Sc", 0.3493, 0.8426, 0.9359], ["O", 0.6665, 0.3301, 0.9126], ["O", 0.3398, 0.668, 0.6332], ["Nd", 0.8819, 0.1203, 0.7867], ["Nd", 0.341, 0.1292, 0.811], ["Sc", 0.3342, 0.4959, 0.6569], ["O", 0.8272, 0.621, 0.8788], ["O", 0.1731, 0.8338, 0.6352], ["O", 0.7956, 0.1162, 0.9072], ["O", 0.5019, 0.9981, 0.6337], ["N", 0.0098, 0.2452, 0.8314], ["O", 0.0021, 0.0049, 0.6351], ["Sc", 0.1973, 0.58, 0.8767], ["Sc", 0.3302, 0.6516, 0.7102], ["Sc", 0.6668, 0.169, 0.6568], ["N", 0.8584, 0.1608, 0.8374], ["O", 0.6513, 0.7092, 0.8383], ["O", 0.3827, 0.243, 0.9094], ["Sc", 0.145, 0.3237, 0.7175], ["Sc", 0.6288, 0.9433, 0.8908], ["Nd", 0.3683, 0.1788, 0.7256], ["O", 0.9397, 0.9369, 0.778], ["N", 0.0059, 0.4085, 0.8855], ["O", 0.3347, 0.82, 0.6797], ["O", 0.4642, 0.7997, 0.7399], ["Sc", 0.7762, 0.1574, 0.7181], ["N", 0.5379, 0.923, 0.8513], ["O", 0.4823, 0.4892, 0.9592], ["O", 0.1922, 0.0177, 0.6795], ["Sc", 0.9672, 0.161, 0.9394], ["Sc", 0.8463, 0.7058, 0.7846], ["O", 0.3378, 0.1862, 0.9633], ["O", 0.0921, 0.5824, 0.839], ["Sc", 0.673, 0.6726, 0.6588], ["O", 0.5138, 0.9804, 0.9622], ["O", 0.1713, 0.6363, 0.7376], ["O", 0.3397, 0.5454, 0.901], ["O", 0.632, 0.283, 0.9649], ["Sc", 0.1054, 0.7393, 0.8181], ["O", 0.2139, 0.9153, 0.8374], ["Sc", 0.8417, 0.4523, 0.8898], ["Sc", 0.5292, 0.2822, 0.88], ["Sc", 0.1418, 0.7967, 0.7431], ["Sc", 0.0048, 0.3364, 0.6588], ["O", 0.7978, 0.0031, 0.7365], ["O", 0.2434, 0.7603, 0.8954], ["O", 0.8287, 0.8366, 0.6801], ["O", 0.0075, 0.0279, 0.96], ["O", 0.1445, 0.4725, 0.7872], ["O", 0.1683, 0.3308, 0.6331], ["Sc", 0.1663, 0.6598, 0.6576], ["Sc", 0.5009, 0.6008, 0.8718], ["O", 0.5532, 0.1241, 0.7995], ["Sc", 0.5098, 0.3326, 0.9427], ["O", 0.6663, 0.3342, 0.6337], ["O", 0.8347, 0.1656, 0.6335], ["O", 0.6704, 0.8369, 0.6344], ["O", 0.6489, 0.9303, 0.7884], ["Sc", 0.3128, 0.6316, 0.7694], ["O", 0.8197, 0.1673, 0.9622], ["O", 0.9995, 0.4946, 0.6333], ["O", 0.8276, 0.3181, 0.6793], ["O", 0.493, 0.6683, 0.6792], ["O", 0.507, 0.501, 0.634], ["O", 0.8114, 0.4525, 0.742], ["O", 0.9068, 0.7176, 0.8253], ["O", 0.755, 0.7194, 0.7453], ["Sc", 0.5163, 0.7779, 0.8199], ["O", 0.352, 0.7936, 0.7951], ["O", 0.5304, 0.4437, 0.8619], ["O", 0.3395, 0.1685, 0.6335], ["O", 0.5282, 0.4227, 0.7327], ["O", 0.6768, 0.5075, 0.6797], ["O", 0.0224, 0.6919, 0.7766], ["Sc", 0.1702, 0.1635, 0.6577], ["O", 0.8535, 0.3337, 0.7903], ["Sc", 0.6383, 0.8097, 0.755], ["Sc", 0.3203, 0.5004, 0.9412], ["Sc", 0.8378, 0.4991, 0.6585], ["Sc", 0.5071, 0.8382, 0.659], ["O", 0.4984, 0.169, 0.6792], ["Sc", 0.9585, 0.9603, 0.7363], ["Sc", 0.3676, 0.9293, 0.8688], ["O", 0.0005, 0.6498, 0.6783], ["O", 0.6304, 0.1424, 0.7434], ["Sc", 0.9269, 0.3883, 0.8319], ["O", 0.494, 0.6425, 0.7824], ["O", 0.0415, 0.1124, 0.9026], ["O", 0.333, 0.6693, 0.9592], ["Nd", 0.1911, 0.0524, 0.93], ["Sc", 0.6677, 0.3143, 0.7733], ["N", 0.1769, 0.4953, 0.6808], ["Sc", 0.2103, 0.4083, 0.8204], ["Sc", 0.3357, 0.9956, 0.6584], ["O", 0.1445, 0.1531, 0.7326], ["N", 0.676, 0.4976, 0.7929], ["Sc", 0.6408, 0.134, 0.8366], ["O", 0.0069, 0.1742, 0.6804]]}, "definitions": "The barrier for holes is the channel's valence edge less the insulator's, and that for electrons is the insulator's conduction edge less the channel's. By our own rule, the glass's valence edge passes over one filled level for every 20 anions, which in oxides usually puts it 0.2 to 0.7 eV under the highest, and with nitrogen can put it further. Its conduction edge passes over up to as many empty levels that are spread over fewer than ten atoms.", "run_times": ["r²SCAN and HSE06 on the channel's crystal in our DFT code (4 atoms): 11 s on 16 vCPUs (Intel Xeon).", "melt, quench and vibrations of the glass with PET-MAD, 6 runs (102 atoms): 1,463 to 1,666 s each on 4 vCPUs (AMD EPYC, Intel Xeon).", "r²SCAN relaxation of the glass in our DFT code, 6 runs (102 atoms): 196 to 900 s each on 16 vCPUs (AMD EPYC, Intel Xeon).", "levels of the glass in our DFT code, once with HSE06 and twice with dielectric-dependent PBE0, 6 runs (102 atoms): 392 to 574 s each on 16 vCPUs (Intel Xeon).", "melt and quench of the insulator on the channel with PET-MAD, 10 runs (293 atoms): 1,364 to 2,075 s each on 16 vCPUs (AMD EPYC).", "r²SCAN relaxation of the stack in our DFT code, 10 runs (383 atoms): 501 to 1,733 s each on 16 vCPUs (Intel Xeon)."]}